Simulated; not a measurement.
{"material": "AlN with Ca on 16.7% of the cation sites and Ti on 16.7% of the cation sites, as a (0001) film at -3% biaxial strain", "series": ["AlN with 8 X on cation sites and 8 Ti on cation sites, in a cell of 48 formula units, as a film at -3% strain: the element X changes", "AlN with n Ca on cation sites and n Ti on cation sites, in a cell of 48 formula units, as a film at -3% strain: the number n changes", "AlN with 8 Ca on cation sites and 8 Ti on cation sites, in a cell of 48 formula units, as a film: the strain changes", "AlN with 8 Ca on cation sites and 8 X on cation sites, in a cell of 48 formula units, as a film at -3% strain: the element X changes"], "method": "Plane-wave PAW DFT in our DFT code, with static nuclei, in a neutral periodic cell of 48 formula units, Al32Ca8Ti8N48. Structures were searched with the learned potential PET-MAD, which also proposed the steps, and relaxed on r²SCAN+rVV10's forces at the k-point (¼, ¼, ¼). Values in r²SCAN, PBEsol and LDA are each relaxed again in that functional, on its own lattice, and HSE06's are single points on the r²SCAN+rVV10 structures. Energies, gaps and charges are taken on four k-points that include Γ, after a search for lower electronic states, which also tries spin in the main method, and in the others if the gap is narrow. A gap is between the last filled and the first empty level there, a defect's included. The smooth cutoff is centred at 570 eV, or 510 eV in HSE06. The film is a bulk cell with no surfaces, whose plane is held at this strain from the same composition's stress-free wurtzite phase (positive is tensile). Its height is free. The cations are in one fixed quasi-random arrangement. Coordinations are Hoppe's effective ones, with their weighted bond lengths. The layered structure is the wurtzite's own cell, relaxed with each column's mean buckling held at zero, so it needn't be a minimum. Two cells' levels are lined up by the mean electrostatic potential at their N atoms. There is no vibrational, surface or interface energy.", "known_errors": ["The checks against measurements give mean differences, for r²SCAN+rVV10 unless another method is named. Our marks were set beforehand. A value's is in brackets, and changes between compositions or stresses have to be within 50% of their size, with 80% going the right way.", "The lattice constant a, against AlScN and GaScN films: 0.8% off on 13 values (mark 1%); the changes are 31% off; 9 of 9 go the right way. This met our marks.", "The ratio c/a, against AlScN, AlBN, GaScN and ZnMgO films: 0.9% off on 20 values (mark 1.5%); the changes are 33% off; 12 of 12 go the right way. This met our marks.", "The HSE06 gap, against AlScN, AlBN, AlYN and ZnMgO films: 12% off on 13 values (mark 10%); the changes are 39% off; 7 of 8 go the right way. This missed our marks.", "The dopant's share past which rock salt is lower than wurtzite, against where it first appears in films: 33% off on 4 values (mark 25%). This missed our marks. It's 49% against 35 to 40% in AlScN, 37% against 58% in ZnMgO, and 19% against 30% in AlCrN.", "Other dopants weren't checked, nor the effects of vacancies or strain.", "VASP's r²SCAN+rVV10 differs by 1% on 7 energies (of 339 meV per formula unit on average).", "In undoped crystals, on 33 energies (of 350 meV per formula unit on average), the differences from the RPA are 3% for r²SCAN+rVV10, 5% for r²SCAN, 9% for PBEsol, 6% for LDA and 4% for HSE06.", "A doped cell's stress-free phases are searched twice, the second time harder. So a lower form may remain.", "Another quasi-random arrangement of the dopants changed 36 energies between phases by 5% on average, and 27 meV per formula unit at most."], "energy_over_the_wurtzite_phase_meV_per_formula_unit": {"layered hexagonal (held flat)": {"r²SCAN+rVV10": 546.7, "r²SCAN": 535.9, "PBEsol": 511.5, "LDA": 510.9, "HSE06": 540.7, "methods_agree_on_the_sign": "yes"}}, "lowest_of_these": {"r²SCAN+rVV10": "wurtzite", "r²SCAN": "wurtzite", "PBEsol": "wurtzite", "LDA": "wurtzite", "HSE06": "wurtzite"}, "changes": {"from": "AlN with Ca on 16.7% of the cation sites and Ti on 16.7% of the cation sites, as a (0001) film at 0% biaxial strain", "the layered hexagonal (held flat) phase's energy over the wurtzite phase's, in meV per formula unit": {"r²SCAN+rVV10": 212.3, "r²SCAN": 192.3, "PBEsol": 222.2, "LDA": 225.5, "HSE06": 203.8, "methods_agree_on_the_sign": "yes"}, "the wurtzite phase's gap, in eV": {"r²SCAN+rVV10": -0.03, "r²SCAN": -0.04, "PBEsol": -0.02, "LDA": -0.01, "HSE06": -0.04, "methods_agree_on_the_sign": "too close to tell"}, "the wurtzite phase's last filled and first empty levels, in eV": {"HSE06": [-0.04, -0.08]}}, "phases": {"wurtzite": {"search": "PET-MAD relaxed 17 starts, of which 17 kept this phase, and r²SCAN+rVV10 refined 1.", "r²SCAN+rVV10": {"a_A": 3.152, "c_A": 5.236, "c_over_a": 1.661, "mean_u": 0.3761, "least_and_most_buckling_of_a_column_A": [0.28, 0.8], "volume_per_cation_site_A3": 22.53, "by_element": {"Al": {"coordination": 3.9, "bond_A": 1.881, "bader_charge_e": 2.49}, "Ca": {"coordination": 4.0, "bond_A": 2.243, "bader_charge_e": 1.42}, "Ti": {"coordination": 3.9, "bond_A": 1.906, "bader_charge_e": 2.01}, "N": {"coordination": 3.5, "bond_A": 1.896, "bader_charge_e": -2.23}}, "mean_stress_in_the_plane_GPa": -10.3}, "r²SCAN": {"a_A": 3.157, "c_A": 5.245}, "PBEsol": {"a_A": 3.157, "c_A": 5.236}, "LDA": {"a_A": 3.132, "c_A": 5.19}, "gap_eV": {"r²SCAN+rVV10": 1.58, "r²SCAN": 1.58, "PBEsol": 1.34, "LDA": 1.32, "HSE06": 2.44}}, "layered hexagonal (held flat)": {"r²SCAN+rVV10": {"a_A": 3.152, "c_A": 5.433, "c_over_a": 1.723, "mean_u": 0.5, "least_and_most_buckling_of_a_column_A": [0.0, 0.0], "volume_per_cation_site_A3": 23.38, "by_element": {"Al": {"coordination": 3.4, "bond_A": 1.825, "bader_charge_e": 2.47}, "Ca": {"coordination": 4.1, "bond_A": 2.246, "bader_charge_e": 1.41}, "Ti": {"coordination": 3.8, "bond_A": 1.903, "bader_charge_e": 2.03}, "N": {"coordination": 3.1, "bond_A": 1.851, "bader_charge_e": -2.22}}, "mean_stress_in_the_plane_GPa": -17.3}, "r²SCAN": {"a_A": 3.157, "c_A": 5.56}, "PBEsol": {"a_A": 3.157, "c_A": 4.843}, "LDA": {"a_A": 3.132, "c_A": 4.567}, "gap_eV": {"r²SCAN+rVV10": 1.24, "r²SCAN": 1.13, "PBEsol": 1.1, "LDA": 0.73, "HSE06": 1.96}, "last_filled_and_first_empty_levels'_shifts_from_the_wurtzite_phase_eV": {"HSE06": [0.08, -0.4]}}}, "r²SCAN+rVV10_structure_of_the_wurtzite_phase": {"cell_A": [[9.457, 0.0, 0.0], [0.0, 10.92, 0.0], [0.0, 0.0, 10.471]], "fractional_positions": {"Al": "0.9970 0.0052 0.9958; 0.1683 0.2455 0.0022; 0.0014 0.1568 0.2457; 0.9952 0.0054 0.5006; 0.1620 0.2569 0.5049; 0.9984 0.1702 0.7464; 0.1623 0.4183 0.7402; 0.9872 0.6687 0.2619; 0.1589 0.9205 0.2547; 0.9933 0.5009 0.5128; 0.9919 0.6669 0.7405; 0.1527 0.9143 0.7462; 0.3306 0.1619 0.2536; 0.5048 0.4119 0.2557; 0.5054 0.2543 0.4907; 0.3291 0.4973 0.0187; 0.5052 0.7339 0.9991; 0.5093 0.9205 0.2624; 0.5128 0.7512 0.4962; 0.5158 0.9032 0.7417; 0.8376 0.2495 0.9883; 0.6700 0.1619 0.2575; 0.6716 0.0014 0.5002; 0.8362 0.2467 0.4992; 0.6708 0.1703 0.7342; 0.8368 0.4148 0.7415; 0.6652 0.4934 0.0011; 0.8314 0.9213 0.2626; 0.6753 0.4985 0.4994; 0.8302 0.7560 0.5078; 0.6723 0.6633 0.7398; 0.8379 0.9263 0.7418", "Ca": "0.1630 0.4036 0.2576; 0.3396 0.9844 0.9946; 0.3356 0.0029 0.4979; 0.3368 0.1593 0.7455; 0.5102 0.4180 0.7596; 0.3360 0.6962 0.7666; 0.6621 0.0091 0.9921; 0.8161 0.7595 0.9858", "Ti": "0.9983 0.4968 0.9913; 0.1504 0.7465 0.0129; 0.1566 0.7503 0.4938; 0.5052 0.2546 0.0128; 0.3363 0.6719 0.2386; 0.3335 0.5019 0.5044; 0.8333 0.4116 0.2470; 0.6701 0.6662 0.2561", "N": "0.9939 0.9945 0.1848; 0.1641 0.2192 0.1763; 0.0010 0.1689 0.4312; 0.1597 0.4275 0.4658; 0.0037 0.0096 0.6800; 0.1447 0.2611 0.6818; 0.0054 0.1712 0.9333; 0.1704 0.4151 0.9451; 0.9770 0.5142 0.1772; 0.1506 0.7500 0.2030; 0.9865 0.6601 0.4420; 0.1358 0.9069 0.4307; 0.9976 0.5024 0.6938; 0.1342 0.7586 0.6685; 0.0130 0.6523 0.9219; 0.1390 0.8958 0.9328; 0.3350 0.9911 0.2242; 0.5052 0.2461 0.2036; 0.3276 0.2021 0.4284; 0.5118 0.4228 0.4360; 0.3330 0.9571 0.7149; 0.5213 0.2426 0.6601; 0.3427 0.1869 0.9576; 0.4925 0.4201 0.9803; 0.3525 0.5074 0.2005; 0.5109 0.7546 0.1873; 0.3393 0.6740 0.4300; 0.5289 0.9051 0.4347; 0.3161 0.5046 0.6777; 0.5303 0.7487 0.6659; 0.3233 0.6655 0.9940; 0.5169 0.8736 0.9156; 0.6705 0.0013 0.2088; 0.8353 0.2466 0.1794; 0.6743 0.1678 0.4353; 0.8399 0.4131 0.4327; 0.6710 0.0033 0.6835; 0.8381 0.2519 0.6818; 0.6667 0.2017 0.9164; 0.8313 0.4160 0.9323; 0.6691 0.4961 0.1888; 0.8289 0.7546 0.2115; 0.6751 0.6623 0.4364; 0.8365 0.9188 0.4458; 0.6984 0.5091 0.6708; 0.8340 0.7561 0.6923; 0.6388 0.6363 0.9187; 0.8524 0.9405 0.9124"}}, "run_times": ["one phase's search with PET-MAD, and its r²SCAN+rVV10 relaxations in our DFT code, 2 runs (96 atoms): 181 to 259 s each on 8 vCPUs (AMD EPYC).", "one phase's r²SCAN+rVV10 relaxations in our DFT code as a clamped film, with starts and steps from PET-MAD (96 atoms): 124 s on 8 vCPUs (AMD EPYC).", "one route's r²SCAN+rVV10 relaxations and elastic bands in our DFT code, with starts and steps from PET-MAD (96 atoms): 1,549 s on 8 vCPUs (AMD EPYC 9755).", "r²SCAN+rVV10 single points in our DFT code, with a search for lower electronic states and Bader charges (96 atoms): 827 s on 8 vCPUs (AMD EPYC 9755).", "the phases, bands and saddle relaxed again in r²SCAN, in our DFT code, with steps from PET-MAD (96 atoms): 1,088 s on 8 vCPUs (AMD EPYC 9755).", "r²SCAN single points in our DFT code, with a search for lower electronic states (96 atoms): 339 s on 8 vCPUs (AMD EPYC 9755).", "the phases, bands and saddle relaxed again in PBEsol, in our DFT code, with steps from PET-MAD (96 atoms): 785 s on 8 vCPUs (AMD EPYC 9755).", "PBEsol single points in our DFT code, with a search for lower electronic states (96 atoms): 47 s on 8 vCPUs (AMD EPYC 9755).", "the phases, bands and saddle relaxed again in LDA, in our DFT code, with steps from PET-MAD (96 atoms): 1,695 s on 8 vCPUs (AMD EPYC 9755).", "LDA single points in our DFT code, with a search for lower electronic states (96 atoms): 60 s on 8 vCPUs (AMD EPYC 9755).", "HSE06 single points in our DFT code, with a search for lower electronic states (96 atoms): 44 s on one H100."]}